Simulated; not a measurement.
{"material": "amorphous SiO₂/largely crystalline HfO₂ with an oxide layer of 75% Zr and 25% Pb", "family": "dipole layers between amorphous silica and largely crystalline hafnia", "design": {"dopant": "Zr", "codopant": "Pb", "share": 25}, "added_cations_1e14_per_cm2": {"Pb": 1.81, "Zr": 5.44}, "method": "Learned potentials made this structure. NEP89 quenched the two films, and PET-MAD relaxed them, and then, with every mass set to 25 u, melted the middle of the stack at 5000 K, held it at 3200 K for 4.5 ps, cooled it to 1400 K in 9 ps and then to 100 K, and relaxed it. r²SCAN at 500 eV (PAW, Γ point, dipole correction) then relaxed it for up to 12 steps, towards 0.12 eV/Å. Atoms tagged 0 stayed where the potentials put them, and those tagged 2 moved as one body. The undoped stacks' and crystalline oxides' values were calculated beforehand in the DFT code, with the same PAW files. A threshold shift is the vacuum step of a blank, which is the same stack with a layer of HfO₂, less this stack's.", "check_against_measurements": "This method missed its check: for six elements, differences between mean shifts were 0.32 V off, where 0.25 was allowed and predicting no change gives 0.44. That supports a large change's direction, and not its size. The other quantities are unchecked. No measured shift was compared for Pb. No measured shift was compared for Zr.", "limits": "There is no silicon channel, gate metal or fixed charge, and the layer was put at the interface by hand. The potentials have no explicit long-range electrostatics. PET-MAD's energies favour large dipoles more than r²SCAN's do, so it probably exaggerates differences between layers. The slab's free faces can set its gap. The melt's height is fixed by an assumed volume for each oxide, which the added thickness mostly repeats.", "note": "This is one small glass. Its step scatters from glass to glass by 0.6 to 1.2 V, depending on the layer, so only the mean of many is a prediction. A state's shares are as the DFT code divides it among the atoms, and another division would give other shares.", "zero_of_the_shifts": "The blank only adds HfO₂ to HfO₂, which should shift nothing, yet its vacuum step lies 0.26 ± 0.05 V from that of the stack with no layer, for an unknown cause. So the zero of these shifts is unsure by about that much, and those from the blank were mostly more negative than the measured ones. This layer's mean shift is negative from the blank and positive from the stack with no layer, so the calculation doesn't show which way it moves a threshold.", "threshold_shift_of_all_cells_V": {"mean": -0.246, "standard_error": 0.059, "cells": 128, "mean_from_the_stack_with_no_layer": 0.019}, "r2SCAN": {"vacuum_step_hafnia_less_silica_eV": -2.093, "slab_gap_eV": 2.014, "highest_filled_state_shares": {"O": 0.94, "Si": 0.06, "Hf": 0.0, "Zr": 0.0, "Pb": 0.0}, "lowest_empty_state_shares": {"O": 0.39, "Si": 0.01, "Hf": 0.08, "Zr": 0.14, "Pb": 0.37}, "threshold_shift_V": 0.198, "largest_force_left_eV_per_angstrom": 0.05, "dopants": {"Pb": {"effective_coordination_number": 4.23, "oxygen_bond_angstrom": 2.524, "share_of_its_oxygens_on_Si": 0.56, "share_of_its_oxygens_on_Hf": 0.33}, "Zr": {"effective_coordination_number": 5.07, "oxygen_bond_angstrom": 2.063, "share_of_its_oxygens_on_Si": 0.37, "share_of_its_oxygens_on_Hf": 0.67}}, "Si_O_Si_bridges": 41, "oxygens_on_one_Si": 14, "O_O_bonds": 0}, "structure_from_the_learned_potentials": {"cell_angstrom": [10.5, 10.5, 29.0], "elements": "O O O O Si Si O Si Si Si Si O O Si O O O O Si O O O Si O O O Si Si O Si Si Si Si O O O O Si O O O Si O Si O O O O Si O O O O O O Si Si O Si O O O O O Si O O O O Si O O Hf O O O O O O O O O O O O O O Hf O Hf O Hf O O Hf O O O O O Hf Hf O Hf O O O O O Hf O Hf Hf Hf O Hf O Hf O Hf O O O O O O Hf Hf Hf O Hf O O O Hf Hf Hf O O O O Hf Hf O O O O O O O Zr O O Zr O O O Pb Pb Zr O O Zr Zr O Zr", "tags": "1110011010111111010010010010010001010111011110111000001101001110101001011121111211222112221122121211212122222221122212121212111222121121211211121111111111111111111111", "positions_angstrom": [[10.368, 1.043, 10.819], [0.342, 6.102, 16.706], [1.676, 4.718, 13.07], [1.158, 9.436, 7.105], [10.282, 9.322, 7.911], [4.779, 9.727, 13.244], [3.987, 2.357, 12.248], [3.871, 9.848, 6.419], [0.522, 2.33, 11.51], [7.702, 5.45, 6.371], [2.99, 0.654, 8.897], [3.946, 7.029, 10.552], [1.38, 3.242, 10.485], [9.539, 7.959, 13.061], [3.617, 2.383, 15.46], [9.82, 3.189, 12.196], [6.388, 6.367, 6.172], [1.771, 1.405, 8.313], [8.786, 3.986, 8.764], [4.925, 8.612, 6.249], [10.253, 4.568, 8.939], [4.45, 1.598, 8.741], [5.206, 7.167, 6.932], [7.941, 7.787, 12.891], [5.641, 7.363, 8.497], [8.546, 9.056, 5.331], [3.828, 6.975, 12.174], [4.771, 2.083, 7.228], [7.656, 3.997, 5.636], [1.175, 4.625, 9.651], [1.164, 9.407, 5.493], [3.706, 4.853, 7.828], [9.131, 0.048, 5.734], [4.796, 4.991, 9.075], [3.899, 6.18, 6.892], [8.134, 3.705, 10.219], [9.299, 10.493, 7.364], [8.272, 3.471, 11.84], [8.174, 10.306, 11.258], [4.584, 5.672, 12.762], [9.624, 7.906, 7.451], [9.753, 10.054, 10.903], [2.305, 7.201, 12.631], [0.652, 0.014, 16.566], [5.837, 0.024, 12.327], [0.422, 7.996, 5.085], [7.324, 2.149, 12.03], [6.421, 6.293, 10.846], [5.259, 6.457, 9.766], [3.931, 3.467, 6.996], [6.352, 2.299, 7.095], [4.395, 0.877, 6.184], [0.125, 0.099, 5.028], [2.744, 9.601, 5.234], [9.859, 8.231, 14.609], [2.99, 1.118, 12.056], [9.46, 7.758, 5.815], [10.221, 6.518, 12.727], [7.792, 2.586, 6.442], [8.871, 6.288, 5.595], [1.198, 5.828, 10.713], [7.627, 4.615, 12.767], [10.231, 9.1, 12.122], [8.246, 1.367, 5.452], [7.36, 0.559, 12.445], [8.867, 2.793, 7.653], [2.986, 0.472, 10.555], [2.251, 5.004, 8.526], [7.91, 5.144, 7.976], [1.193, 6.042, 12.305], [3.472, 9.816, 8.007], [10.2, 9.339, 9.528], [4.238, 0.66, 16.283], [6.112, 1.212, 16.928], [1.589, 9.394, 23.97], [5.912, 5.932, 20.114], [0.673, 9.308, 19.658], [3.253, 4.066, 18.36], [5.916, 6.787, 14.949], [6.831, 5.896, 23.972], [5.776, 9.276, 19.863], [2.844, 7.434, 18.329], [1.903, 7.644, 22.153], [9.646, 9.399, 23.92], [9.643, 5.903, 23.927], [3.47, 0.856, 18.323], [8.52, 2.385, 20.233], [5.684, 0.646, 23.541], [4.434, 4.153, 21.959], [8.276, 5.899, 22.45], [8.528, 0.791, 18.17], [4.634, 7.559, 19.74], [4.433, 0.646, 21.954], [7.159, 4.148, 22.157], [7.352, 5.93, 18.646], [7.158, 0.647, 22.156], [3.408, 5.837, 20.296], [4.389, 5.906, 23.918], [8.6, 5.863, 20.357], [0.658, 3.863, 18.064], [5.687, 4.148, 23.544], [4.801, 0.441, 19.934], [7.157, 7.648, 22.159], [4.666, 4.207, 19.85], [1.906, 0.646, 22.152], [9.686, 0.648, 21.966], [9.645, 2.397, 23.921], [6.832, 9.398, 23.972], [1.904, 4.15, 22.147], [3.021, 9.395, 22.436], [4.39, 9.399, 23.909], [2.344, 9.381, 18.296], [8.025, 0.666, 15.958], [0.441, 0.646, 23.547], [9.685, 4.15, 21.967], [5.683, 7.647, 23.545], [0.431, 3.407, 15.337], [0.442, 4.147, 23.548], [8.252, 5.852, 16.408], [0.439, 7.645, 23.551], [4.321, 9.264, 17.256], [1.588, 5.892, 23.971], [8.716, 9.431, 20.384], [1.588, 2.4, 23.964], [2.223, 10.471, 16.189], [3.319, 2.464, 20.369], [7.347, 2.465, 18.415], [3.024, 5.898, 22.439], [8.274, 9.398, 22.448], [4.391, 2.398, 23.908], [10.02, 4.199, 19.923], [6.832, 2.397, 23.968], [0.573, 2.358, 20.148], [5.119, 9.85, 14.847], [8.276, 2.397, 22.447], [9.92, 7.755, 19.94], [3.023, 2.399, 22.434], [5.803, 2.196, 19.705], [8.194, 2.744, 16.373], [9.686, 7.644, 21.966], [3.265, 9.397, 20.172], [1.941, 5.657, 17.893], [9.778, 0.568, 19.764], [4.433, 7.646, 21.956], [0.787, 0.808, 18.054], [7.798, 0.525, 13.988], [7.688, 9.094, 16.284], [0.478, 8.953, 17.093], [8.701, 7.516, 18.384], [3.324, 10.382, 13.064], [9.59, 4.256, 16.53], [1.555, 1.738, 12.626], [6.08, 4.251, 18.166], [9.436, 7.593, 16.402], [8.627, 4.206, 18.448], [0.584, 5.981, 19.56], [4.803, 8.177, 12.771], [5.173, 4.588, 15.918], [5.292, 2.975, 10.638], [6.585, 6.326, 12.884], [5.788, 7.109, 17.922], [2.836, 5.104, 15.986], [2.196, 3.696, 14.663], [2.047, 2.404, 18.793], [9.996, 0.556, 15.666], [5.86, 8.268, 16.252]]}, "structure_after_r2SCAN": {"cell_angstrom": [10.5, 10.5, 29.0], "elements": "O O O O Si Si O Si Si Si Si O O Si O O O O Si O O O Si O O O Si Si O Si Si Si Si O O O O Si O O O Si O Si O O O O Si O O O O O O Si Si O Si O O O O O Si O O O O Si O O Hf O O O O O O O O O O O O O O Hf O Hf O Hf O O Hf O O O O O Hf Hf O Hf O O O O O Hf O Hf Hf Hf O Hf O Hf O Hf O O O O O O Hf Hf Hf O Hf O O O Hf Hf Hf O O O O Hf Hf O O O O O O O Zr O O Zr O O O Pb Pb Zr O O Zr Zr O Zr", "tags": "1110011010111111010010010010010001010111011110111000001101001110101001011121111211222112221122121211212122222221122212121212111222121121211211121111111111111111111111", "positions_angstrom": [[10.547, 0.868, 10.862], [0.961, 5.61, 16.417], [1.899, 4.479, 13.042], [1.158, 9.436, 7.105], [10.282, 9.322, 7.911], [5.018, 9.457, 13.205], [4.056, 2.231, 12.544], [3.871, 9.848, 6.419], [0.684, 2.185, 11.49], [7.702, 5.45, 6.371], [3.034, 0.629, 8.937], [4.039, 6.905, 10.549], [1.51, 3.165, 10.502], [9.768, 7.763, 13.028], [4.202, 1.967, 15.433], [9.936, 3.03, 12.123], [6.388, 6.367, 6.172], [1.743, 1.332, 8.503], [8.786, 3.986, 8.764], [4.925, 8.612, 6.249], [10.249, 4.527, 9.071], [4.45, 1.598, 8.741], [5.206, 7.167, 6.932], [8.17, 7.61, 12.856], [5.641, 7.363, 8.497], [8.546, 9.056, 5.331], [3.994, 6.733, 12.16], [4.771, 2.083, 7.228], [7.656, 3.997, 5.636], [1.226, 4.552, 9.678], [1.164, 9.407, 5.493], [3.706, 4.853, 7.828], [9.131, 0.048, 5.734], [4.847, 4.928, 9.039], [3.899, 6.18, 6.892], [8.108, 3.563, 10.184], [9.299, 10.493, 7.364], [8.379, 3.266, 11.775], [8.342, 10.118, 11.187], [4.768, 5.384, 12.611], [9.624, 7.906, 7.451], [9.925, 9.889, 10.897], [2.51, 6.971, 12.723], [1.286, -0.498, 16.401], [6.03, -0.184, 12.299], [0.422, 7.996, 5.085], [7.442, 1.947, 12.013], [6.558, 6.174, 10.738], [5.344, 6.383, 9.724], [3.931, 3.467, 6.996], [6.352, 2.299, 7.095], [4.395, 0.877, 6.184], [0.125, 0.099, 5.028], [2.744, 9.601, 5.234], [10.184, 8.064, 14.54], [3.16, 0.922, 12.138], [9.46, 7.758, 5.815], [10.408, 6.277, 12.79], [7.792, 2.586, 6.442], [8.871, 6.288, 5.595], [1.345, 5.728, 10.759], [7.75, 4.406, 12.714], [10.434, 8.887, 12.062], [8.246, 1.367, 5.452], [7.556, 0.35, 12.389], [8.867, 2.793, 7.653], [3.233, 0.429, 10.609], [2.251, 5.004, 8.526], [7.91, 5.144, 7.976], [1.389, 5.829, 12.359], [3.472, 9.816, 8.007], [10.32, 9.228, 9.506], [4.852, 0.278, 16.21], [6.759, 0.738, 16.803], [2.365, 8.869, 23.761], [6.642, 5.425, 19.92], [1.398, 8.778, 19.495], [3.935, 3.61, 18.137], [6.287, 6.359, 14.797], [7.608, 5.371, 23.764], [6.525, 8.734, 19.706], [3.494, 6.899, 18.068], [2.68, 7.119, 21.944], [10.423, 8.874, 23.711], [10.419, 5.378, 23.718], [4.107, 0.38, 18.186], [9.252, 1.868, 20.033], [6.46, 0.121, 23.332], [5.21, 3.628, 21.751], [9.052, 5.374, 22.242], [9.188, 0.271, 17.99], [5.35, 7.044, 19.533], [5.21, 0.121, 21.746], [7.936, 3.623, 21.948], [8.045, 5.413, 18.445], [7.935, 0.122, 21.948], [4.148, 5.343, 20.113], [5.166, 5.381, 23.709], [9.335, 5.352, 20.148], [1.333, 3.368, 17.823], [6.464, 3.623, 23.336], [5.532, -0.121, 19.713], [7.934, 7.123, 21.95], [5.356, 3.697, 19.64], [2.683, 0.121, 21.944], [10.462, 0.123, 21.758], [10.422, 1.872, 23.713], [7.609, 8.873, 23.764], [2.68, 3.625, 21.938], [3.798, 8.87, 22.228], [5.167, 8.874, 23.701], [3.004, 8.844, 18.121], [8.656, 0.157, 15.802], [1.217, 0.121, 23.339], [10.461, 3.625, 21.759], [6.46, 7.122, 23.336], [1.135, 2.886, 15.169], [1.218, 3.622, 23.34], [8.87, 5.348, 16.214], [1.215, 7.12, 23.342], [5.008, 8.821, 17.246], [2.364, 5.368, 23.762], [9.448, 8.914, 20.173], [2.365, 1.875, 23.755], [2.874, 9.931, 16.067], [4.023, 2.012, 20.154], [8.038, 1.958, 18.248], [3.8, 5.372, 22.231], [9.05, 8.873, 22.24], [5.167, 1.873, 23.7], [10.738, 3.711, 19.694], [7.609, 1.872, 23.76], [1.291, 1.88, 19.941], [5.521, 9.445, 14.754], [9.052, 1.872, 22.238], [10.635, 7.234, 19.73], [3.799, 1.874, 22.226], [6.512, 1.654, 19.535], [8.848, 2.231, 16.199], [10.462, 7.12, 21.758], [4.002, 8.855, 19.977], [2.596, 5.146, 17.554], [10.473, 0.064, 19.557], [5.209, 7.121, 21.748], [1.431, 0.294, 17.886], [8.153, 0.222, 13.871], [8.198, 8.638, 16.175], [1.086, 8.441, 16.922], [9.371, 7.014, 18.19], [3.562, 10.151, 13.08], [10.242, 3.729, 16.294], [1.707, 1.56, 12.621], [6.762, 3.724, 17.995], [10.035, 7.085, 16.231], [9.323, 3.702, 18.241], [1.286, 5.482, 19.296], [5.021, 7.906, 12.733], [5.783, 4.045, 15.766], [5.259, 3.007, 10.759], [6.802, 6.155, 12.772], [6.449, 6.575, 17.72], [3.479, 4.641, 15.703], [2.817, 3.259, 14.316], [2.732, 1.931, 18.581], [10.633, 0.09, 15.513], [6.397, 7.827, 16.13]]}, "run_times": ["melt and quench of 2 cells with the learned potential PET-MAD, 64 runs (166 atoms): 2,293 to 5,320 s each on 4 vCPUs (AMD EPYC, Intel Xeon).", "r²SCAN relaxation, 128 runs (166 atoms): 128 to 1,080 s each on 16 vCPUs (AMD EPYC, Intel Xeon).", "HSE06 single point, 4 runs (166 atoms): 468 to 737 s each on 16 vCPUs (AMD EPYC, Intel Xeon)."]}